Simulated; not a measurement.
{"formula": "SrCo(SeO4)2", "space_group": "R-3", "property": "magnetic ground state among collinear orders", "method": {"name": "r²SCAN+U (U = 2.3 eV on Co)", "program": "dft", "known_error": "On oxides and halides with a U in our tests, it told rightly whether a magnet has a net moment or is an antiferromagnet in 158 of 184, missed measured ordered moments by 0.3 μB on average, and gave an order to 10 of 11 that really have none. Its competing phases and elements may have used one too. Put on one zero, their energies agreed within 0.13 meV per atom in nine of ten, but about one magnetic run in fifty ended in another state."}, "notes": ["The moments are spins alone, and a site's is that within a sphere whose radius is about 0.4 of its atom's shortest bond.", "In our tests on oxides, the gap in r²SCAN with a U missed measured ones by 0.5 eV on average, and was about as often too wide as too narrow."], "caution": "Some of these results are doubtful; see the notes after them.", "values": {"magnetic_order": "ferromagnetic", "kind_of_order_is_decided_in_this_method": false, "net_moment_μB_per_formula_unit": 3.0, "magnetisation_T": 0.23, "site_moments_μB": {"Co": 2.65}, "list_of_orders": [{"order": "parallel spins", "energy_meV_per_magnetic_atom": 0}, {"order": "spins opposed in none of the Co–Co pairs at 4.96 Å and all at 7.75 Å", "energy_meV_per_magnetic_atom": 0.0}, {"order": "spins opposed in 2/3 of the Co–Co pairs at 4.96 Å and 1/3 at 7.75 Å", "energy_meV_per_magnetic_atom": 0.4}, {"order": "spins opposed in 2/3 of the Co–Co pairs at 4.96 Å and 2/3 at 7.75 Å", "energy_meV_per_magnetic_atom": 0.4}]}, "structure": {"cell": {"a": 4.963, "c": 21.615}, "sites": [["Sr", "3a", 0, 0, 0], ["Co", "3b", 0, 0, 0.5], ["Se", "6c", 0, 0, 0.2451], ["O", "6c", 0, 0, 0.3214], ["O", "18f", -0.0013, 0.3191, 0.224]], "relaxed_in": "r²SCAN+U (U = 2.3 eV on Co)", "starting_structure": "a calculated one from the Alexandria database"}, "ground_state": {"method": "r²SCAN+U", "program": "dft", "energy_above_hull_meV_per_atom": 51}, "notes_on_the_results": {"notes": ["By their coarse meshes of k-points, the list's energies can be several meV off.", "The lowest orders that were compared lie within 1 meV per magnetic atom of each other, so in this method the crystal would order only below about 10 K, if at all, unless other pairs of spins couple more strongly.", "The magnetic order is undecided, since the lowest states are too close to rank with confidence. One of them has opposed spins and no net moment, and the values are for another.", "This is the lowest state found from five collinear starts. The list's distances and energies, per Co, are from rougher runs with fewer k-points, on the structure relaxed from parallel spins. With the full k-points, and relaxed only where that promised a gain, the best other state lies within 0.1 meV per Co of it. In the rougher runs, an opposed order at +0.4 meV per Co has a gap in r²SCAN+U that is 0.08 eV wider than parallel spins'. The list leaves out the state without moments, which lies at +2767.", "The electrons with a U may settle in several states, and this is the lowest that a search found in this cell."]}}